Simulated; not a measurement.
{"formula": "TaNi2TeSe", "space_group": "Pnma", "property": "surface energy and work function", "of": {"face": "(0 0 1)", "termination": "TeSe, with 2 Ni at 1.33 Å beneath it as cut"}, "method": {"name": "r²SCAN+rVV10 on a slab", "program": "dft", "known_error": "In our r²SCAN tests, work functions were 0.2 eV too low on average and up to 0.7 (37 faces of 16 crystals), and five elements' mean surface energies within 21% of measurement; compounds' are untested."}, "notes": ["The surface stress is rough: in our test on one face of a metal, it went from 0.8 to 1.9 N/m with the mesh and the thickness.", "Layers, chains or molecules can stay where the learned potential left them, with forces under the limit, so the outer atoms' moves are unsure.", "The cut breaks no bond between nearest neighbours.", "The slab is bare and stoichiometric. A learned potential (PET-OMat) chose its cut and starting positions, from which r²SCAN+rVV10 relaxed it. A reconstruction may have been missed, and no other thickness was tried.", "The values leave out spin–orbit coupling."], "values": {"surface_energy_J_per_m2": 0.2, "cleavage_energy_meV_per_A2": 24.8, "work_function_eV": 4.65, "tensile_surface_stress_averaged_over_directions_N_per_m": 0.2, "outer_atoms_move_out_from_slab_middle_A": {"Se": 0.01, "Te": 0.03}}, "structure": {"cell": {"a": 6.399, "b": 3.502, "c": 16.482}, "sites": [["Ni", "4c", 0.1005, 0.25, 0.1809], ["Ni", "4c", 0.2126, 0.25, 0.3198], ["Ta", "4c", 0.0937, 0.25, 0.7221], ["Te", "4c", 0.0935, 0.25, 0.9011], ["Se", "4c", 0.4066, 0.25, 0.1012]], "relaxed_in": "r²SCAN+rVV10", "starting_structure": "a calculated one from the Materials Project", "slab": {"atoms": 20, "thickness_A": 16.5, "surface_cell": {"a": 3.5, "b": 6.4, "gamma": 90.0}}}, "ground_state": {"method": "r²SCAN+rVV10", "program": "dft", "energy_above_hull_meV_per_atom": 0, "magnetic_order": "none"}, "run_times": {"this_property": ["The learned potential PET-OMat, first guess at the structure, which DFT may not use (20 atoms): 13 s on 4 vCPUs (AMD EPYC).", "The learned potential PET-OMat, screening and relaxations of candidate slabs, 2 runs: 3.5 min (at most 123 atoms, 1 face) and 6.8 min (at most 112 atoms, 15 faces) on 16 vCPUs (AMD EPYC).", "r²SCAN+rVV10 relaxation in a fixed cell (20 atoms, 66 k-points, cell with vacuum, 5 steps): 47 s on 16 vCPUs (AMD EPYC).", "r²SCAN+rVV10 single point, 2 runs (20 atoms): 30 s (144 k-points, cell with vacuum) and 37 s (576 k-points) on 16 vCPUs (AMD EPYC).", "Together these used 3.3 vCPU-hours."]}}